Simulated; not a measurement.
{"formula": "YMg7Zn5", "space_group": "Imm2", "property": "optical response and colour of a metal", "method": {"name": "r²SCAN", "program": "dft", "known_error": "In our tests on 21 metals, its reflectance near 633 nm missed the measured one by 4 percentage points in the median, but by 19 to 28 in copper, TiN and AuAl₂, and in an earlier test by 38 in VN."}, "notes": ["The spectrum is that of independent particles, without local fields or spin–orbit coupling. The free electrons' damping isn't calculated, but taken as 0.1 eV. The transitions between bands are smeared by 0.1 eV, and their lifetimes, which would smooth peaks and dips, are left out.", "A reflectance is a flat surface's at normal incidence, and the colour is that of its mirror reflection in daylight. They and ε are means over polarisations. The film is free-standing and has that mean ε, and the sunlight is AM1.5G. The sphere is far smaller than the wavelength, and a value for a range is a mean over photon energy.", "The lowest plasmon is taken as the first energy at which ε₁ rises through zero with an ε₂ under 2, or under 5 if that zero is sharp. The strongest peak of energy loss can lie far higher. Over 8 eV ε₁ often grazes zero, so the plasmon can be many eV wide, and another zero could have counted. Its energy hasn't been tested against measurement."], "values": {"unscreened_plasma_energy_of_free_electrons_eV": 4.7, "least_unscreened_plasma_energy_over_polarisations_eV": 4.0, "polarisation_of_plasmon_and_onset": "along a", "lowest_plasmon_eV": 11.8, "interband_onset_eV": null, "reflectance_percent": {"450 nm": 76, "550 nm": 76, "633 nm": 75, "650 nm": 75}, "permittivity_at_633_nm": {"ε1": -23, "ε2": 31}, "interband_ε2": {"0.5 eV": 101, "0.75 eV": 72, "1 eV": 48, "1.25 eV": 50, "1.5 eV": 50, "2 eV": 30, "3 eV": 9.8, "5 eV": 2.4}, "plasmonic_quality_−ε1/ε2_at_633_nm": 0.72, "colour_CIELAB": {"L*": 90, "a*": 0, "b*": 0, "C*": 0}, "sunlight_absorbed_by_an_opaque_piece_percent": 26, "daylight_through_a_10_nm_film_percent": 14, "width_of_hyperbolic_range_eV": 0.0, "absorption_of_a_small_sphere_in_water_um2_per_um3": {"400 to 700 nm": 8.9, "700 to 1350 nm": 2.8}, "mean_interband_ε2_from_800_to_2500_nm": 61}, "structure": {"cell": {"a": 5.395, "b": 9.5, "c": 9.617}, "sites": [["Y", "2a", 0, 0, 0], ["Mg", "2a", 0, 0, 0.3405], ["Mg", "2a", 0, 0, 0.647], ["Mg", "2b", 0, 0.5, 0.2733], ["Mg", "4d", 0, 0.2949, 0.4966], ["Mg", "4d", 0, 0.3472, 0.9903], ["Zn", "2b", 0, 0.5, 0.709], ["Zn", "8e", 0.2502, 0.2439, 0.2439]], "relaxed_in": "r²SCAN", "starting_structure": "a calculated one from the Alexandria database"}, "ground_state": {"method": "r²SCAN", "program": "dft", "energy_above_hull_meV_per_atom": 11, "magnetic_order": "none"}, "notes_on_the_results": {"notes": ["The free electrons' plasma energy is 4.70 eV (5.8 along a, 4.0 along b and 4.0 along c). The plasmon is given for light polarised along a, where the crystal conducts best. With the transitions between bands, the lowest plasmon lies at 11.80 eV, where that polarisation's ε₁ rises through zero and ε₂, with the free electrons' part, is 0.31.", "For light polarised along a, the ε₂ of the transitions between bands is already over 1 at 0.3 eV, the lowest energy that is looked at, so no onset is given. A clear window, in which it stays under 1 just above the plasmon, is looked for only where the plasmon lies under 5 eV.", "At 633 nm, depending on the polarisation, it reflects 78% along a, 73% along b and 74% along c, a contrast of 5 points.", "The absorption of a small sphere of it in water has no strong, clear peak between 0.5 and 5 eV, but rises to 139 μm² per μm³ by 5 eV. The sphere's plasmon needs ε₁ near −3.5 and a small ε₂."]}, "run_times": {"this_property": ["r²SCAN single point with independent-particle optics (13 atoms, 256 k-points, 128-point k-mesh for the optics, 150 bands, k·p interpolation between the k-points): 2.6 min on 4 vCPUs (AMD EPYC)."]}}